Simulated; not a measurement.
{"material": "amorphous Si₂Ta₂O₉ on Si₃Ge", "family": "amorphous insulators on silicon, germanium and other cubic channels", "design": {"channel": "Si3Ge", "host": "Ta", "guest": "Si", "share": 0.5, "nitrogen": 0}, "what": "one periodic stack of amorphous Si₂Ta₂O₉ and Si₃Ge(001), with two interfaces", "formula": "Ta18Ge24O97Si82", "method": "A stack is periodic, with two abrupt interfaces on Si₃Ge(001), and has no native oxide, interlayer, hydrogen or fixed charge. The insulator has just enough extra anions to take the electrons of the faces' cut bonds. The channel is an unstrained, ordered cell of eight atoms, and not a random alloy. The insulator was melted and quenched between the faces by the learned potential PET-MAD, with every mass set to 25 u, under restraints that keep the channel whole, its back bonds free of anions, the anions apart and the film unpolarised. Then r²SCAN relaxed it for up to about eight steps at one k-point, with the channel's inner planes held, and lined up the two sides by the potentials at their atoms. The insulator's edges are medians over 6 cells of the glass alone, which PET-MAD quenched and r²SCAN relaxed. They are from PBE0 with 1/ε∞ of exact exchange, in one snapshot of PET-MAD's zero-point and 300 K vibrations. The channel's edges are HSE06's at r²SCAN's lattice, with the valence edge raised as spin–orbit coupling raises r²SCAN's. The code is our DFT code, but for the channel's lattice and spin–orbit shift and the glass's ε∞, which are VASP's.", "check_against_measurements": {"summary": "This method failed its check, against internal photoemission from one group on 12 channels and photoemission from seven groups on silicon. Between channels, a change in the insulator's conduction edge over the channel's valence edge was 0.68 eV off (root mean square), where 0.5 was allowed and predicting no change gives 0.70. A change of insulator was 0.69 eV off for electrons, against 0.64, and 0.87 for holes, against 0.92. Without silica, both were about twice as far off as predicting no change. Against internal photoemission, the conduction edges of insulators other than silica lay 0.5 eV too low on silicon, on average, and 0.5 eV too high on germanium. Barriers for holes were 0.7 eV too high on average, and Al₂O₃'s and HfO₂'s on silicon 0.9 to 2.3 eV too high. Nine of the alloy channels weren't compared, SiGe among them. The channel's gap, which the barrier for electrons subtracts, is unchecked, as are the density, the permittivity and the bonds.", "properties": {}}, "caveats": ["The potential feels no long-range field, and it sets where the ions near the interface end up, and so the interface's dipole. Melting eight pairs again in r²SCAN moved their mean barriers by up to 0.7 eV, and the standard errors leave that out.", "A stack has a gap if r²SCAN gives it over 0.3 eV at its one k-point. The others are averaged in, and the mean is unsound if they are the majority.", "By our own rule, a cell is partly crystallised if its cations' strongest Bragg peak is over half a perfect crystal's. Glassy ones have 0.15 to 0.4 of it, and some lie between.", "The hybrid's gaps of these glasses can miss those of real films by about 2 eV either way. Silica's is 9.9 eV against a measured 8.9 (Afanas'ev and Stesmans, 2000)."], "against_photoemission": "This very pair wasn't compared. In the check's Si₀.₆Hf₀.₄O₂ on Si, the insulator's conduction edge over the channel's valence edge is 0.28 eV above one group's measured value, and the barrier for holes is 1.22 eV above one group's measured value. In the check's SiO₂ on Si, the insulator's conduction edge over the channel's valence edge is 0.11 eV below the median of 3 series of measurements (whose values span 0.2 eV), and the barrier for holes is 1.13 eV above the median of 5 series of measurements (whose values span 0.5 eV). In the check's Ta₂O₅ on Si, the barrier for holes is 0.53 eV above one group's measured value. This design may miss by another amount.", "this_stack": {"electron_barrier_ev": 1.318, "hole_barrier_ev": 4.526, "r2scan_gap_at_one_k_point_ev": 0.615}, "mean_of_all_stacks": {"electron_barrier_ev": 1.018, "hole_barrier_ev": 4.824, "percent_with_a_gap": 60.0}, "partly_crystallised": false, "strongest_bragg_peak_of_the_cations": 0.225, "mean_atom_of_the_channel_faces": {"bonds_to_insulator_anions": 2.188, "bonds_to_insulator_cations": 0.125, "bonds_along_the_face": 0.0, "share_with_under_four_bonds": 0.0}, "largest_force_left_ev_angstrom": 0.105, "quench_ps": 13.8, "structure_from_learned_potential": {"lattice_angstrom": [[10.99, 0.0, 0.0], [0.0, 10.99, 0.0], [0.0, 0.0, 30.884]], "sites_fractional": [["Si", 0.9803, 0.9829, 0.4523], ["Si", 0.2628, 0.2641, 0.4378], ["Si", 0.9866, 0.4633, 0.4455], ["Si", 0.3035, 0.7646, 0.4527], ["Si", 0.4761, 0.9952, 0.4442], ["Si", 0.7758, 0.2671, 0.4421], ["Si", 0.4788, 0.4169, 0.4762], ["Si", 0.7679, 0.767, 0.4385], ["Ge", 0.1235, 0.3743, 0.3961], ["Si", 0.3755, 0.1266, 0.3968], ["Ge", 0.1302, 0.8634, 0.4107], ["Si", 0.3917, 0.6259, 0.4029], ["Ge", 0.6115, 0.3803, 0.409], ["Si", 0.8842, 0.1222, 0.4016], ["Ge", 0.6201, 0.8807, 0.4005], ["Si", 0.8879, 0.6225, 0.4033], ["Si", 0.0, 0.2459, 0.3543], ["Ge", 0.2437, 0.9958, 0.3575], ["Si", 0.0056, 0.7501, 0.3583], ["Ge", 0.2563, 0.51, 0.3567], ["Si", 0.503, 0.2534, 0.3565], ["Ge", 0.7527, 0.0038, 0.3559], ["Si", 0.5, 0.7492, 0.3556], ["Ge", 0.7466, 0.5029, 0.3595], ["Si", 0.1236, 0.1264, 0.3114], ["Si", 0.3764, 0.3736, 0.3114], ["Si", 0.1236, 0.6264, 0.3114], ["Si", 0.3764, 0.8736, 0.3114], ["Si", 0.6236, 0.1264, 0.3114], ["Si", 0.8764, 0.3736, 0.3114], ["Si", 0.6236, 0.6264, 0.3114], ["Si", 0.8764, 0.8736, 0.3114], ["Si", 0.9986, 0.0014, 0.2679], ["Si", 0.2514, 0.2486, 0.2679], ["Si", 0.9986, 0.5014, 0.2679], ["Si", 0.2514, 0.7486, 0.2679], ["Si", 0.4986, 0.0014, 0.2679], ["Si", 0.7514, 0.2486, 0.2679], ["Si", 0.4986, 0.5014, 0.2679], ["Si", 0.7514, 0.7486, 0.2679], ["Ge", 0.1236, 0.3736, 0.2234], ["Si", 0.3764, 0.1264, 0.2234], ["Ge", 0.1236, 0.8736, 0.2234], ["Si", 0.3764, 0.6264, 0.2234], ["Ge", 0.6236, 0.3736, 0.2234], ["Si", 0.8764, 0.1264, 0.2234], ["Ge", 0.6236, 0.8736, 0.2234], ["Si", 0.8764, 0.6264, 0.2234], ["Si", 0.9986, 0.2486, 0.1779], ["Ge", 0.2514, 0.0014, 0.1779], ["Si", 0.9986, 0.7486, 0.1779], ["Ge", 0.2514, 0.5014, 0.1779], ["Si", 0.4986, 0.2486, 0.1779], ["Ge", 0.7514, 0.0014, 0.1779], ["Si", 0.4986, 0.7486, 0.1779], ["Ge", 0.7514, 0.5014, 0.1779], ["Si", 0.1236, 0.1264, 0.1334], ["Si", 0.3764, 0.3736, 0.1334], ["Si", 0.1236, 0.6264, 0.1334], ["Si", 0.3764, 0.8736, 0.1334], ["Si", 0.6236, 0.1264, 0.1334], ["Si", 0.8764, 0.3736, 0.1334], ["Si", 0.6236, 0.6264, 0.1334], ["Si", 0.8764, 0.8736, 0.1334], ["Si", 0.9873, 0.0103, 0.0915], ["Si", 0.2496, 0.2516, 0.0916], ["Si", 0.0011, 0.4947, 0.0894], ["Si", 0.2494, 0.7528, 0.0918], ["Si", 0.5036, 0.9925, 0.092], ["Si", 0.7449, 0.2582, 0.0897], ["Si", 0.4875, 0.5154, 0.0904], ["Si", 0.7508, 0.742, 0.0871], ["Ge", 0.1177, 0.3587, 0.0437], ["Si", 0.3796, 0.1238, 0.0536], ["Ge", 0.1057, 0.87, 0.053], ["Si", 0.3817, 0.6527, 0.0446], ["Ge", 0.6071, 0.3881, 0.0471], ["Si", 0.881, 0.1465, 0.0456], ["Ge", 0.5947, 0.8452, 0.0432], ["Si", 0.8824, 0.6165, 0.0433], ["Si", 0.0606, 0.2259, 0.9807], ["Ge", 0.2347, 0.0073, 0.016], ["Si", 0.0299, 0.7246, 0.0032], ["Ge", 0.2432, 0.5196, 0.0088], ["Si", 0.5076, 0.2308, 0.0083], ["Ge", 0.7335, 0.0033, 0.0193], ["Si", 0.4409, 0.8216, 0.9783], ["Ge", 0.7444, 0.499, 0.9974], ["O", 0.2796, 0.6987, 0.4997], ["O", 0.3215, 0.8, 0.7359], ["O", 0.3458, 0.3674, 0.4618], ["Ta", 0.0308, 0.8304, 0.658], ["O", 0.1979, 0.8329, 0.6632], ["O", 0.1229, 0.3945, 0.6128], ["O", 0.4826, 0.7919, 0.6459], ["O", 0.0006, 0.9839, 0.617], ["Ta", 0.6401, 0.9639, 0.9127], ["O", 0.1793, 0.988, 0.7479], ["O", 0.0887, 0.2068, 0.8813], ["O", 0.4032, 0.9611, 0.7891], ["Si", 0.7499, 0.6647, 0.9105], ["O", 0.2911, 0.3232, 0.8983], ["Ta", 0.8063, 0.9718, 0.7375], ["O", 0.0255, 0.0379, 0.4993], ["O", 0.9575, 0.5288, 0.5616], ["O", 0.8829, 0.1417, 0.8466], ["O", 0.8464, 0.5273, 0.6328], ["O", 0.6851, 0.1393, 0.9077], ["O", 0.7682, 0.9934, 0.9609], ["O", 0.4356, 0.2607, 0.9639], ["O", 0.4663, 0.9638, 0.5579], ["O", 0.2669, 0.6185, 0.7842], ["O", 0.5623, 0.7805, 0.8158], ["Ta", 0.905, 0.6627, 0.7527], ["O", 0.5272, 0.6755, 0.7431], ["Ta", 0.3298, 0.7464, 0.6293], ["O", 0.0989, 0.4572, 0.8754], ["O", 0.6196, 0.1389, 0.559], ["O", 0.0058, 0.7306, 0.7091], ["Si", 0.1468, 0.3324, 0.6587], ["O", 0.8911, 0.686, 0.8989], ["O", 0.3175, 0.8945, 0.9869], ["O", 0.8502, 0.7835, 0.6445], ["O", 0.9394, 0.0872, 0.7638], ["O", 0.7362, 0.2002, 0.4874], ["O", 0.1298, 0.6245, 0.9881], ["Ta", 0.0867, 0.4236, 0.5506], ["Si", 0.3212, 0.7398, 0.8971], ["O", 0.5696, 0.1906, 0.6592], ["Si", 0.3202, 0.9417, 0.7451], ["O", 0.8942, 0.7816, 0.5467], ["O", 0.6514, 0.9472, 0.6153], ["Si", 0.0866, 0.0819, 0.7707], ["O", 0.295, 0.6108, 0.873], ["O", 0.8725, 0.3727, 0.456], ["O", 0.5223, 0.9341, 0.9532], ["Ta", 0.8821, 0.6612, 0.5943], ["O", 0.7176, 0.0677, 0.7794], ["Si", 0.4694, 0.8894, 0.8288], ["O", 0.6922, 0.5649, 0.878], ["O", 0.2355, 0.07, 0.546], ["Ta", 0.4046, 0.1557, 0.6731], ["O", 0.4772, 0.3252, 0.8254], ["Si", 0.0161, 0.0936, 0.8608], ["O", 0.7051, 0.703, 0.5927], ["O", 0.1537, 0.112, 0.9818], ["O", 0.5286, 0.0828, 0.4824], ["Si", 0.3385, 0.5954, 0.5317], ["O", 0.6682, 0.3066, 0.7646], ["O", 0.243, 0.4867, 0.5429], ["Ta", 0.9305, 0.1041, 0.6501], ["O", 0.3604, 0.0864, 0.619], ["Ta", 0.0261, 0.7995, 0.9003], ["O", 0.8616, 0.8836, 0.4678], ["Ta", 0.6673, 0.7872, 0.6456], ["O", 0.7888, 0.1394, 0.6959], ["Si", 0.792, 0.8312, 0.5157], ["O", 0.1934, 0.183, 0.4739], ["O", 0.7221, 0.7266, 0.4874], ["Ta", 0.0726, 0.3791, 0.7598], ["Si", 0.3326, 0.9997, 0.5768], ["O", 0.2756, 0.8714, 0.5898], ["Si", 0.6053, 0.6645, 0.7872], ["O", 0.1925, 0.7905, 0.916], ["O", 0.3665, 0.8356, 0.861], ["O", 0.4157, 0.4621, 0.7378], ["O", 0.6935, 0.8033, 0.9046], ["O", 0.9435, 0.1771, 0.9505], ["O", 0.7498, 0.6536, 0.783], ["Si", 0.3887, 0.372, 0.933], ["O", 0.311, 0.6208, 0.6746], ["O", 0.6324, 0.1499, 0.9967], ["Ta", 0.601, 0.4294, 0.8562], ["O", 0.0185, 0.562, 0.7824], ["O", 0.105, 0.3386, 0.9499], ["Si", 0.6038, 0.1852, 0.5096], ["O", 0.9958, 0.9649, 0.8881], ["O", 0.552, 0.9781, 0.86], ["O", 0.0692, 0.2497, 0.542], ["O", 0.456, 0.5362, 0.507], ["O", 0.8468, 0.5354, 0.7171], ["O", 0.0767, 0.7142, 0.8479], ["Ta", 0.1669, 0.5716, 0.8328], ["Si", 0.7115, 0.2313, 0.6629], ["O", 0.8734, 0.8395, 0.7665], ["O", 0.8054, 0.2, 0.6222], ["O", 0.7705, 0.3602, 0.9646], ["O", 0.6637, 0.6252, 0.6741], ["O", 0.3776, 0.0092, 0.7027], ["Si", 0.1435, 0.3335, 0.8988], ["O", 0.1858, 0.4087, 0.8016], ["Si", 0.13, 0.1332, 0.5171], ["O", 0.7243, 0.3174, 0.8456], ["O", 0.0429, 0.7085, 0.6145], ["O", 0.3855, 0.8875, 0.4629], ["O", 0.5357, 0.3152, 0.5093], ["O", 0.4183, 0.729, 0.9372], ["Ta", 0.5, 0.3369, 0.7657], ["O", 0.7088, 0.3744, 0.6757], ["O", 0.0534, 0.2132, 0.6624], ["O", 0.3326, 0.4777, 0.9627], ["O", 0.9878, 0.8037, 0.9616], ["Ta", 0.7961, 0.2159, 0.7986], ["O", 0.4344, 0.212, 0.7344], ["O", 0.1293, 0.2175, 0.7558], ["Ta", 0.7757, 0.1911, 0.9558], ["O", 0.5117, 0.415, 0.908], ["O", 0.7163, 0.6183, 0.9592], ["O", 0.9174, 0.3269, 0.7788], ["Si", 0.608, 0.993, 0.5684], ["O", 0.0608, 0.469, 0.4902], ["O", 0.943, 0.9708, 0.693], ["Si", 0.7608, 0.5142, 0.6743], ["O", 0.2838, 0.2789, 0.6668], ["O", 0.5609, 0.533, 0.8078], ["O", 0.1123, 0.4164, 0.7012], ["O", 0.6993, 0.931, 0.5328], ["O", 0.1034, 0.0526, 0.8215], ["O", 0.6998, 0.8843, 0.7012], ["Ta", 0.3629, 0.6319, 0.733], ["O", 0.3656, 0.6481, 0.58]]}, "structure_after_r2scan": {"lattice_angstrom": [[10.99, 0.0, 0.0], [0.0, 10.99, 0.0], [0.0, 0.0, 30.884]], "sites_fractional": [["Si", 0.9836, 0.9774, 0.4503], ["Si", 0.2665, 0.257, 0.4345], ["Si", 0.9885, 0.4602, 0.4419], ["Si", 0.308, 0.7613, 0.4479], ["Si", 0.4807, 0.9908, 0.4413], ["Si", 0.7813, 0.2607, 0.4403], ["Si", 0.4824, 0.4088, 0.4729], ["Si", 0.7676, 0.7598, 0.4353], ["Ge", 0.1291, 0.3733, 0.394], ["Si", 0.3797, 0.1216, 0.3943], ["Ge", 0.1321, 0.8588, 0.41], ["Si", 0.4056, 0.6167, 0.4032], ["Ge", 0.6149, 0.3703, 0.4088], ["Si", 0.8892, 0.1185, 0.4003], ["Ge", 0.6225, 0.8769, 0.3985], ["Si", 0.8898, 0.619, 0.401], ["Si", 0.0012, 0.246, 0.3534], ["Ge", 0.2426, 0.9935, 0.3566], ["Si", 0.0057, 0.75, 0.357], ["Ge", 0.2609, 0.5137, 0.3559], ["Si", 0.5037, 0.2524, 0.3553], ["Ge", 0.7541, 0.0038, 0.355], ["Si", 0.4975, 0.7477, 0.3545], ["Ge", 0.7444, 0.4993, 0.359], ["Si", 0.1236, 0.1264, 0.3114], ["Si", 0.3764, 0.3736, 0.3114], ["Si", 0.1236, 0.6264, 0.3114], ["Si", 0.3764, 0.8736, 0.3114], ["Si", 0.6236, 0.1264, 0.3114], ["Si", 0.8764, 0.3736, 0.3114], ["Si", 0.6236, 0.6264, 0.3114], ["Si", 0.8764, 0.8736, 0.3114], ["Si", 0.9986, 0.0014, 0.2679], ["Si", 0.2514, 0.2486, 0.2679], ["Si", 0.9986, 0.5014, 0.2679], ["Si", 0.2514, 0.7486, 0.2679], ["Si", 0.4986, 0.0014, 0.2679], ["Si", 0.7514, 0.2486, 0.2679], ["Si", 0.4986, 0.5014, 0.2679], ["Si", 0.7514, 0.7486, 0.2679], ["Ge", 0.1236, 0.3736, 0.2234], ["Si", 0.3764, 0.1264, 0.2234], ["Ge", 0.1236, 0.8736, 0.2234], ["Si", 0.3764, 0.6264, 0.2234], ["Ge", 0.6236, 0.3736, 0.2234], ["Si", 0.8764, 0.1264, 0.2234], ["Ge", 0.6236, 0.8736, 0.2234], ["Si", 0.8764, 0.6264, 0.2234], ["Si", 0.9986, 0.2486, 0.1779], ["Ge", 0.2514, 0.0014, 0.1779], ["Si", 0.9986, 0.7486, 0.1779], ["Ge", 0.2514, 0.5014, 0.1779], ["Si", 0.4986, 0.2486, 0.1779], ["Ge", 0.7514, 0.0014, 0.1779], ["Si", 0.4986, 0.7486, 0.1779], ["Ge", 0.7514, 0.5014, 0.1779], ["Si", 0.1236, 0.1264, 0.1334], ["Si", 0.3764, 0.3736, 0.1334], ["Si", 0.1236, 0.6264, 0.1334], ["Si", 0.3764, 0.8736, 0.1334], ["Si", 0.6236, 0.1264, 0.1334], ["Si", 0.8764, 0.3736, 0.1334], ["Si", 0.6236, 0.6264, 0.1334], ["Si", 0.8764, 0.8736, 0.1334], ["Si", 0.99, 0.0081, 0.0907], ["Si", 0.2501, 0.2504, 0.0911], ["Si", 0.0016, 0.4929, 0.0884], ["Si", 0.2493, 0.7536, 0.0908], ["Si", 0.5041, 0.9918, 0.0919], ["Si", 0.7443, 0.2583, 0.0897], ["Si", 0.4885, 0.5176, 0.089], ["Si", 0.7499, 0.7425, 0.087], ["Ge", 0.1209, 0.3578, 0.0417], ["Si", 0.3819, 0.1236, 0.0529], ["Ge", 0.11, 0.8728, 0.0497], ["Si", 0.3782, 0.6533, 0.0412], ["Ge", 0.6093, 0.3897, 0.0456], ["Si", 0.8797, 0.1458, 0.0454], ["Ge", 0.5958, 0.847, 0.0413], ["Si", 0.8835, 0.6183, 0.0426], ["Si", 0.0694, 0.2273, 0.979], ["Ge", 0.2425, 0.0083, 0.0125], ["Si", 0.0319, 0.7228, 0.0013], ["Ge", 0.2431, 0.5181, 0.0064], ["Si", 0.5108, 0.2306, 0.0078], ["Ge", 0.7326, 0.0034, 0.0208], ["Si", 0.4385, 0.8127, 0.9779], ["Ge", 0.7515, 0.4945, 0.9963], ["O", 0.2841, 0.6954, 0.4956], ["O", 0.3294, 0.8006, 0.7302], ["O", 0.3475, 0.3559, 0.4614], ["Ta", 0.0322, 0.8239, 0.6541], ["O", 0.1989, 0.8284, 0.6587], ["O", 0.124, 0.39, 0.6091], ["O", 0.4863, 0.7892, 0.6414], ["O", 0.0, 0.9744, 0.6129], ["Ta", 0.6479, 0.9585, 0.9131], ["O", 0.1883, 0.985, 0.7458], ["O", 0.0911, 0.2035, 0.8787], ["O", 0.4123, 0.9547, 0.7874], ["Si", 0.7556, 0.6592, 0.9078], ["O", 0.2961, 0.3156, 0.8962], ["Ta", 0.8124, 0.967, 0.7347], ["O", 0.0295, 0.0299, 0.4978], ["O", 0.9568, 0.5207, 0.5576], ["O", 0.8885, 0.1363, 0.8426], ["O", 0.8462, 0.5205, 0.629], ["O", 0.6963, 0.1336, 0.9082], ["O", 0.7714, 0.9873, 0.9622], ["O", 0.4412, 0.2599, 0.9625], ["O", 0.4712, 0.9575, 0.5551], ["O", 0.269, 0.6174, 0.7785], ["O", 0.5639, 0.7729, 0.8158], ["Ta", 0.9077, 0.6587, 0.7501], ["O", 0.532, 0.6783, 0.7409], ["Ta", 0.3337, 0.7421, 0.6249], ["O", 0.1088, 0.4513, 0.8703], ["O", 0.6246, 0.1323, 0.5562], ["O", 0.0071, 0.7257, 0.7059], ["Si", 0.1466, 0.3258, 0.6546], ["O", 0.8978, 0.6739, 0.8952], ["O", 0.318, 0.8964, 0.9805], ["O", 0.8525, 0.7751, 0.6409], ["O", 0.9473, 0.0793, 0.7591], ["O", 0.7436, 0.1939, 0.4859], ["O", 0.1276, 0.6201, 0.9847], ["Ta", 0.0902, 0.4195, 0.5463], ["Si", 0.3253, 0.7363, 0.8948], ["O", 0.5722, 0.1887, 0.655], ["Si", 0.3296, 0.94, 0.7434], ["O", 0.8986, 0.773, 0.5429], ["O", 0.6582, 0.9417, 0.6122], ["Si", 0.0931, 0.0785, 0.7677], ["O", 0.3035, 0.6105, 0.8673], ["O", 0.8747, 0.3703, 0.4534], ["O", 0.5266, 0.9218, 0.9507], ["Ta", 0.8846, 0.6531, 0.5904], ["O", 0.7234, 0.0657, 0.7757], ["Si", 0.477, 0.8874, 0.8289], ["O", 0.6939, 0.5642, 0.8738], ["O", 0.2448, 0.0683, 0.5417], ["Ta", 0.4079, 0.1544, 0.6702], ["O", 0.4811, 0.3232, 0.8222], ["Si", 0.0211, 0.0889, 0.8583], ["O", 0.7078, 0.6982, 0.5892], ["O", 0.1667, 0.1161, 0.9777], ["O", 0.5339, 0.0788, 0.4794], ["Si", 0.3426, 0.5924, 0.5273], ["O", 0.6719, 0.3028, 0.7606], ["O", 0.2443, 0.4872, 0.5399], ["Ta", 0.9308, 0.0966, 0.6457], ["O", 0.3651, 0.0807, 0.6162], ["Ta", 0.0277, 0.7931, 0.8978], ["O", 0.864, 0.8793, 0.465], ["Ta", 0.6709, 0.7816, 0.6423], ["O", 0.7905, 0.132, 0.6918], ["Si", 0.7956, 0.8247, 0.5124], ["O", 0.1919, 0.17, 0.4677], ["O", 0.7245, 0.7202, 0.4845], ["Ta", 0.0759, 0.3754, 0.756], ["Si", 0.3377, 0.996, 0.5737], ["O", 0.2774, 0.8687, 0.5862], ["Si", 0.6074, 0.6616, 0.7854], ["O", 0.1932, 0.7808, 0.9124], ["O", 0.3706, 0.8375, 0.8604], ["O", 0.429, 0.4651, 0.7319], ["O", 0.7048, 0.7996, 0.9023], ["O", 0.9522, 0.1726, 0.9503], ["O", 0.7521, 0.6516, 0.78], ["Si", 0.3908, 0.3685, 0.9316], ["O", 0.3151, 0.6187, 0.6704], ["O", 0.6339, 0.1478, 0.9961], ["Ta", 0.6028, 0.4264, 0.8543], ["O", 0.0214, 0.5552, 0.7788], ["O", 0.106, 0.3397, 0.9463], ["Si", 0.6096, 0.1803, 0.5069], ["O", 1.0, 0.9595, 0.8844], ["O", 0.5631, 0.9749, 0.8583], ["O", 0.0773, 0.2456, 0.5371], ["O", 0.4589, 0.5284, 0.504], ["O", 0.8475, 0.5351, 0.7134], ["O", 0.0802, 0.708, 0.8438], ["Ta", 0.1728, 0.5689, 0.8289], ["Si", 0.7144, 0.2267, 0.6596], ["O", 0.8793, 0.8355, 0.7641], ["O", 0.8073, 0.1965, 0.6186], ["O", 0.7782, 0.3556, 0.9635], ["O", 0.6618, 0.6183, 0.6698], ["O", 0.3864, 0.0105, 0.7014], ["Si", 0.1489, 0.3291, 0.8962], ["O", 0.1946, 0.4081, 0.7955], ["Si", 0.1358, 0.1267, 0.5131], ["O", 0.7265, 0.3136, 0.8427], ["O", 0.0453, 0.7006, 0.6109], ["O", 0.3882, 0.8854, 0.46], ["O", 0.5415, 0.3098, 0.507], ["O", 0.4186, 0.7218, 0.9354], ["Ta", 0.506, 0.34, 0.7628], ["O", 0.713, 0.3691, 0.6731], ["O", 0.055, 0.2054, 0.6574], ["O", 0.3295, 0.4754, 0.959], ["O", 0.9898, 0.7988, 0.9583], ["Ta", 0.7992, 0.2134, 0.7967], ["O", 0.4375, 0.2181, 0.7304], ["O", 0.1333, 0.2142, 0.7521], ["Ta", 0.7846, 0.1853, 0.9573], ["O", 0.5117, 0.4141, 0.9052], ["O", 0.7225, 0.6089, 0.9556], ["O", 0.9201, 0.321, 0.7755], ["Si", 0.6131, 0.987, 0.5653], ["O", 0.0645, 0.4674, 0.4866], ["O", 0.9456, 0.9644, 0.689], ["Si", 0.7615, 0.5097, 0.6709], ["O", 0.284, 0.2738, 0.6624], ["O", 0.5642, 0.5268, 0.8038], ["O", 0.1109, 0.4098, 0.6968], ["O", 0.7032, 0.9243, 0.5297], ["O", 0.1088, 0.0517, 0.8185], ["O", 0.7073, 0.8774, 0.698], ["Ta", 0.3682, 0.6321, 0.7289], ["O", 0.3724, 0.6468, 0.5754]]}, "definitions": "The barrier for holes is the channel's valence edge less the insulator's, and that for electrons is the insulator's conduction edge less the channel's. By our own rule, the glass's valence edge passes over one filled level for every 20 anions, which in oxides usually puts it 0.2 to 0.7 eV under the highest, and with nitrogen can put it further. Its conduction edge passes over up to as many empty levels that are spread over fewer than ten atoms.", "run_times": ["r²SCAN and HSE06 on the channel's crystal in our DFT code (8 atoms): 120 s on 16 vCPUs (Intel Xeon).", "melt, quench and vibrations of the glass with PET-MAD, 6 runs (104 atoms): 1,718 to 2,191 s each on 4 vCPUs (AMD EPYC).", "r²SCAN relaxation of the glass in our DFT code, 6 runs (104 atoms): 182 to 539 s each on 16 vCPUs (AMD EPYC, Intel Xeon).", "levels of the glass in our DFT code, once with HSE06 and twice with dielectric-dependent PBE0, 6 runs (104 atoms): 229 to 577 s each on 16 vCPUs (AMD EPYC, Intel Xeon).", "melt and quench of the insulator on the channel with PET-MAD, 10 runs (221 atoms): 585 to 1,958 s each on 16 vCPUs (AMD EPYC, Intel Xeon).", "r²SCAN relaxation of the stack in our DFT code, 10 runs (221 atoms): 124 to 564 s each on 16 vCPUs (AMD EPYC, Intel Xeon)."]}